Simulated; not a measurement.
{"formula": "Y2ScS3", "space_group": "P-3m1", "property": "orbital make-up of the electronic states", "method": {"name": "r²SCAN, with Löwdin's projections of the states", "program": "our DFT code", "known_error": "In our tests on 61 crystals, our DFT code and VASP agreed within 0.05 eV on a centre and 1 point on a share nine times in ten, but another choice of orbitals often changes a share by 10 to 60% of itself, and typically moves a centre by 0.1 eV, or by 0.3 for an early metal's d and 0.7 for a metal's p."}, "notes": ["Our DFT code projects the states on free atoms' orbitals, made orthogonal by Löwdin's method, and our own script averages over energy, so counts and shares are approximate.", "A shell's centre is the mean energy of the middle 80% of its filled states, over all its element's atoms, and its marks are the means around their 10% and 90% points. Its count includes its share of the bonds, so a formally empty shell has one too.", "Energies are from the Fermi level, and states are counted down to −17 eV. A shell may have gaps between its marks, so its centre is a mean and needn't be a level. Weight in a distant band can pull a mark far out, and the centre too.", "Densities of states are of both spins, and are converged to about 5%, except beside narrow peaks and in dips. Those at the Fermi level are averaged over about 0.1 eV, so beside a steep edge they take in its tail.", "The rest of the states lies in shells that aren't named, such as most elements' outer s, or in no orbital, as between the atoms. Most metals' empty p shells aren't projected on, so their neighbours' counts and shares take in part of that weight.", "The d shells of Y and Sc are wide enough to take in part of the neighbours' states, so their weight in the filled states and at the Fermi level can be too high."], "structure": {"cell": {"a": 3.835, "c": 9.396}, "sites": [["Y", "2d", "1/3", "2/3", 0.3262], ["Sc", "1a", 0, 0, 0], ["S", "1b", 0, 0, 0.5], ["S", "2d", "1/3", "2/3", 0.8473]], "relaxed_in": "r²SCAN", "starting_structure": "a calculated one from the Open Quantum Materials Database"}, "values": {"filled_shells": {"Y 4d": {"electrons_per_atom": 2.2, "centre_eV": null, "lower_mark_eV": null, "upper_mark_eV": -0.3}, "Sc 3d": {"electrons_per_atom": 2.0, "centre_eV": -3.4, "lower_mark_eV": null, "upper_mark_eV": -0.2}, "S 3p": {"electrons_per_atom": 4.7, "centre_eV": -5.61, "lower_mark_eV": -6.8, "upper_mark_eV": -4.6}}, "states_at_the_fermi_level_per_eV_per_atom": 0.48, "mean_states_per_eV_per_atom_in_ranges_from_the_fermi_level": {"−1.5 to 0 eV": 0.29, "−0.3 to 0 eV": 0.44, "0 to 0.3 eV": 0.49, "0 to 1.5 eV": 0.75}, "shares_at_the_fermi_level_percent": {"Y 4d": 49, "Sc 3d": 35, "S 3p": 8, "the rest": 8}, "states_at_the_fermi_level_per_eV_per_atom_of_its_element": {"Y 4d": 0.7, "Sc 3d": 1.01, "S 3p": 0.072}}, "ground_state": {"method": "r²SCAN", "program": "our DFT code", "energy_above_hull_meV_per_atom": 17, "magnetic_order": "none"}, "notes_on_the_results": {"notes": ["Part of Y 4d lies far down, among the s bands, which pull its lower mark down to −11.9 eV, and can pull its centre too, which comes out at −4.31 eV, so neither is given as a value.", "Part of Sc 3d lies far down, among the s bands, which pull its lower mark down to −9.5 eV, so that isn't given as a value.", "Within 1.5 eV of the Fermi level the density of states, per eV and atom and averaged over about 0.1 eV, is highest (1.38) at the upper end of that range. Within 1.5 eV of the Fermi level it is lowest (0.15) at the lower end of that range."]}, "run_times": {"this_property": ["Our DFT code, r²SCAN single point with density of states (6 atoms, 484 k-points, 2,800-point k-mesh for the density of states): 10 s on 16 vCPUs (AMD EPYC)."]}}